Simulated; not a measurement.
{"formula": "(VO)2(SeO3)2·5H2O", "space_group": "C2/c", "property": "effective masses", "method": {"name": "r²SCAN+U+rVV10 without spin–orbit coupling or phonons, as the bare bands' conductivity masses, averaged over each edge's carriers at 300 K", "program": "The DFT code and BoltzTraP2 26.3.1"}, "notes": ["A carrier's mass is the harmonic mean over directions.", "The distance to the next band is the least at one k-point, among the states within 0.1 eV of the edge.", "The moments are held in their order, which a real crystal may have lost at 300 K. Another order, even of nearly the same energy, can halve or double a heavy mass.", "Values are capped at 50 mₑ. A heavier mass is only rough, and the interpolation's noise can make it far too light.", "These masses can depend strongly on the U, and with the same U two codes differed by a quarter in one of our tests. Real carriers in such a crystal may hop as small polarons, which are left out.", "Coordinates of k are in the reciprocal axes of the conventional cell.", "The remaining notes are on the crystal's structure and ground state.", "r²SCAN+U+rVV10 can choose the wrong magnetic order, or give one to a crystal that really has none.", "A U can give moments to a compound with one d electron that really has none, as it does the metal SrVO₃, and VO₂, whose ions really pair."], "caution": "Some of these results are doubtful; see the notes after them.", "structure": {"cell": {"a": 18.486, "b": 6.236, "c": 10.374, "beta": 115.77}, "sites": [["V", "8f", 0.1359, 0.1972, 0.1031], ["H", "8f", 0.0157, 0.3369, 0.8765], ["H", "8f", 0.0285, 0.1891, 0.5536], ["H", "8f", 0.0453, 0.3926, 0.2631], ["H", "8f", 0.1357, 0.0177, 0.8495], ["H", "8f", 0.1882, 0.2261, 0.8767], ["Se", "8f", 0.2004, 0.2912, 0.6093], ["O", "4e", 0, 0.4862, 0.25], ["O", "8f", 0.0232, 0.2138, 0.9423], ["O", "8f", 0.1177, 0.232, 0.2413], ["O", "8f", 0.1239, 0.1205, 0.5924], ["O", "8f", 0.1435, 0.4895, 0.0422], ["O", "8f", 0.1652, 0.1253, 0.9214], ["O", "8f", 0.2442, 0.342, 0.7907]], "relaxed_in": "r²SCAN+U+rVV10 (U = 1 eV on V)", "starting_structure": "a measured one from the Crystallography Open Database"}, "values": {"electron_mass_mₑ": 21, "electron_masses_by_direction_mₑ": {"at 26° from the normal to the ab plane": 8.8, "along b": "over 50", "at 4° from [10−1]": "over 50"}, "electron_density_of_states_mass_mₑ": 14, "effective_density_of_conduction_states_at_300_K_per_cm3": 1.3e+21, "conduction_bottom_at": "Γ", "distance_to_the_next_conduction_band_of_its_spin_eV": 0.02, "hole_mass_mₑ": 7.8, "hole_masses_by_direction_mₑ": {"along b": 2.7, "at 7° from a": "over 50", "at 7° from the normal to the ab plane": "over 50"}, "hole_density_of_states_mass_mₑ": 9.1, "effective_density_of_valence_states_at_300_K_per_cm3": 6.9e+20, "valence_top_at": "zone-boundary point k = (0.5, 0.5, −0.5)", "distance_to_the_next_valence_band_of_its_spin_eV": 0.01}, "ground_state": {"method": "r²SCAN+U+rVV10", "program": "dft", "energy_above_hull_meV_per_atom": 0, "magnetic_order": "antiferromagnetic"}, "notes_on_the_results": {"notes": ["Electrons, whose edge lies at Γ: 8.82 mₑ at 26° from the normal to the ab plane, 56 along b and 110 at 4° from [10−1], with a harmonic mean of 21.3. Their density-of-states mass, with all bands and valleys, is 14.0 mₑ. At the edge's own wavevector, the next band of its spin lies 0.17 eV higher. Among the states within 0.1 eV of the edge, that vertical distance falls to about 0.02 eV.", "Holes, whose edge lies at the zone-boundary point k = (0.5, 0.5, −0.5): 2.67 mₑ along b, 120 at 7° from a and 420 at 7° from the normal to the ab plane, with a harmonic mean of 7.79. Their density-of-states mass, with all bands and valleys, is 9.14 mₑ. At the edge's own wavevector, the next band of its spin lies 0.06 eV lower. Among the states within 0.1 eV of the edge, that vertical distance falls to about 0.01 eV.", "The gap of these bands, 2.21 eV, is well under HSE06's, 3.80, but HSE06 can overstate the gaps of such compounds, so either may be the nearer."], "on_the_method": {"known_error": "We have no test on magnets or on bands as narrow as its electrons' and holes', whose masses depend strongly on the functional and the U, and whose real carriers often hop as small polarons."}}, "run_times": {"this_property": ["r²SCAN+U+rVV10 single point with band energies, 4 runs (54 atoms, 72 k-points, spin-polarised): from 52 s (bands at 55 k-points) to 2.8 min (bands at 320 k-points) on 16 vCPUs (AMD EPYC), summing to 8.5 min.", "BoltzTraP2, band interpolation and Boltzmann transport (54 atoms, 12 bands, 313 irreducible k-points): 3 s on 4 vCPUs (AMD EPYC).", "Together these used 2.3 vCPU-hours."]}}